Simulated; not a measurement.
{"formula": "SrPd2P2", "space_group": "I4/mmm", "property": "Bader charges", "method": {"name": "r²SCAN, with Bader's analysis of the density", "program": "our DFT code", "known_error": "In our tests on over 100 crystals, our DFT code's and VASP's mean charges of an element differed by 0.01 e in the median, and by about 0.3 e at most, in perchlorates, where our DFT code's match a calculation with all the electrons."}, "notes": ["A Bader charge is not an oxidation state: in a salt it's usually smaller, and in an alloy it also counts how the atoms share the space.", "Our own script averages the atoms' charges, and gives any maximum of the density on a bond between two like atoms of a non-metal or metalloid to those atoms.", "Electrons between the atoms, as in an electride, count as an atom's unless the density has a maximum there."], "caution": "The crystal's structure or ground state is in some doubt; see the notes after the results.", "structure": {"cell": {"a": 4.25, "c": 9.768}, "sites": [["Sr", "2a", 0, 0, 0], ["Pd", "4d", 0, 0.5, 0.25], ["P", "4e", 0, 0, 0.3862]], "relaxed_in": "r²SCAN", "starting_structure": "a measured one from the Crystallography Open Database"}, "values": {"mean_charges_e": {"Sr": 1.4, "Pd": -0.22, "P": -0.48}, "mean_basin_volumes_Å3": {"Sr": 16.6, "Pd": 17.8, "P": 17.9}}, "ground_state": {"method": "r²SCAN", "program": "our DFT code", "energy_above_hull_meV_per_atom": 6, "magnetic_order": "none"}, "notes_on_the_results": {"notes": ["The remaining notes are on the crystal's structure and ground state.", "Learned potentials relaxed some other structures of this formula and put them higher, and DFT didn't calculate them, so one may still be lower."]}, "run_times": {"this_property": ["Our DFT code, r²SCAN single point with Bader charges (5 atoms, 972 k-points): 13 s on 4 vCPUs (AMD EPYC)."]}}